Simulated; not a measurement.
{"formula": "CaRh2B2N", "space_group": "I4/mmm", "property": "Bader charges", "method": {"name": "r²SCAN, with Bader's analysis of the density", "program": "our DFT code", "known_error": "In our tests on over 100 crystals, our DFT code's and VASP's mean charges of an element differed by 0.01 e in the median, and by about 0.3 e at most, in perchlorates, where our DFT code's match a calculation with all the electrons."}, "notes": ["A Bader charge is not an oxidation state: in a salt it's usually smaller, and in an alloy it also counts how the atoms share the space.", "Our own script averages the atoms' charges, and gives any maximum of the density on a bond between two like atoms of a non-metal or metalloid to those atoms.", "Electrons between the atoms, as in an electride, count as an atom's unless the density has a maximum there."], "values": {"mean_charges_e": {"Ca": 1.48, "Rh": -0.48, "B": 0.84, "N": -2.21}, "mean_basin_volumes_Å3": {"Ca": 12.2, "Rh": 17.1, "B": 5.5, "N": 14.8}}, "structure": {"cell": {"a": 3.774, "c": 10.141}, "sites": [["Ca", "2a", 0, 0, 0], ["Rh", "4d", 0, 0.5, 0.25], ["B", "4e", 0, 0, 0.3595], ["N", "2b", 0, 0, 0.5]], "relaxed_in": "r²SCAN", "starting_structure": "a calculated one, made by putting other elements into a structure from the Materials Project or the Crystallography Open Database and relaxing it with the learned potential PET-OMat"}, "ground_state": {"method": "r²SCAN", "program": "our DFT code", "energy_above_hull_meV_per_atom": 21, "magnetic_order": "none"}, "run_times": {"this_property": ["Our DFT code, r²SCAN single point with Bader charges (6 atoms, 1,200 k-points): 14 s on 4 vCPUs (AMD EPYC)."]}}